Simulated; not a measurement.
{"formula": "CsHSeO3", "space_group": "P-1", "property": "spin–orbit splittings at the band edges", "method": {"name": "r²SCAN with spin–orbit coupling", "program": "dft", "known_error": "In our tests on 11 semiconductors with no atom heavier than tellurium, r²SCAN's split-off energies were typically 5% under the measured ones (in Carrier and Wei, arXiv:cond-mat/0403409), while its gaps are usually too narrow, and its spin splittings have had only one test against measurement (Sakano et al., arXiv:1205.3005)."}, "notes": ["The bands, and so the gap, were made self-consistent with spin–orbit coupling, with no atom moved.", "The crystal has an inversion, which with time reversal keeps every level twofold, so no band's spins are split.", "Coordinates of k are in the reciprocal axes of the conventional cell.", "The remaining notes are on the crystal's structure and ground state.", "The gap in r²SCAN is typically 20 to 30% too narrow, by our tests."], "values": {"r²SCAN_gap_without_the_coupling_eV": 4.73, "r²SCAN_gap_with_the_coupling_eV": 4.73, "valence_top_at": "near k = (0.08, 0.5, −0.04)", "conduction_bottom_at": "near k = (0.29, 0.08, −0.02)", "valence_spin_splitting_meV": 0, "valence_spin_splitting_coefficient_α_eV_Å": 0, "conduction_spin_splitting_meV": 0, "conduction_spin_splitting_coefficient_α_eV_Å": 0}, "structure": {"cell": {"a": 5.558, "b": 6.149, "c": 7.099, "alpha": 110.33, "beta": 107.21, "gamma": 91.26}, "sites": [["Cs", "2i", 0.136, 0.3601, 0.2644], ["H", "2i", 0.2646, 0.9073, 0.4609], ["Se", "2i", 0.4437, 0.173, 0.8136], ["O", "2i", 0.2624, 0.8508, 0.2044], ["O", "2i", 0.2679, 0.9053, 0.6017], ["O", "2i", 0.3457, 0.3817, 0.7237]], "relaxed_in": "r²SCAN", "starting_structure": "a calculated one from the Open Quantum Materials Database"}, "ground_state": {"method": "r²SCAN", "program": "dft", "energy_above_hull_meV_per_atom": 0, "magnetic_order": "none"}, "notes_on_the_results": {"notes": ["Without the coupling, neither edge is a threefold level that lies clear of the other bands, so no split-off energy is given."]}, "run_times": {"this_property": ["r²SCAN+SOC single point with band energies (12 atoms, 48 k-points, with a search for the band edges over many further k-points): 17 s on 16 vCPUs (Intel Xeon)."]}}